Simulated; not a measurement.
{"formula": "Sc6MnPd5", "space_group": "Immm", "property": "magnetic ground state among collinear orders", "method": {"name": "r²SCAN", "program": "dft", "known_error": "On metals of V to Ni other than oxides and halides in our tests, it told rightly whether a magnet has a net moment or is an antiferromagnet in 82 of 96, made strong magnets' net moments 14% too large on average, and gave moments to 13 of 22 that have no magnetic order. Its competing phases and elements may have used any of our builds. Put on one zero, their energies agreed within 0.13 meV per atom in nine of ten, but about one magnetic run in fifty ended in another state."}, "notes": ["The moments are spins alone, and a site's is that within a sphere whose radius is about 0.4 of its atom's shortest bond.", "A label such as Sc1 counts that element's sites, in the structure's order.", "Plain r²SCAN's moments in the antiferromagnetic metals that we tested were about right where the measured ones are large, but 1 to 2 μB too high where those are about 2 μB or less. Plain r²SCAN also gives moments, small or large, to many metals that have no magnetic order."], "caution": "Some of these results are doubtful; see the notes after them.", "values": {"magnetic_order": "antiferromagnetic", "kind_of_order_is_decided_in_this_method": true, "net_moment_μB_per_formula_unit": 0.0, "site_moments_μB": {"Sc1": [0.05, -0.05], "Sc2": [0.04, -0.04], "Mn": [4.07, -4.07], "Pd1": [0.08, -0.08], "Pd2": [0.08, -0.08]}, "list_of_orders": [{"order": "the ground state's order (spins opposed in none of the Mn–Mn pairs at 4.67 Å, none at 6.63 Å and all at 8.11 Å)", "energy_meV_per_magnetic_atom": -9.3}, {"order": "parallel spins", "energy_meV_per_magnetic_atom": 0}, {"order": "spins opposed in all of the Mn–Mn pairs at 4.67 Å, none at 6.63 Å and half at 8.11 Å", "energy_meV_per_magnetic_atom": 19.1}, {"order": "spins opposed in none of the Mn–Mn pairs at 4.67 Å, all at 6.63 Å and half at 8.11 Å", "energy_meV_per_magnetic_atom": 79}]}, "structure": {"cell": {"a": 4.673, "b": 6.617, "c": 14.103}, "sites": [["Sc", "4g", 0, 0.2602, 0], ["Sc", "8l", 0, 0.2468, 0.3302], ["Mn", "2b", 0, 0.5, 0.5], ["Pd", "2c", 0.5, 0.5, 0], ["Pd", "4i", 0, 0, 0.1519], ["Pd", "4j", 0.5, 0, 0.3283]], "relaxed_in": "r²SCAN", "starting_structure": "a calculated one from the Alexandria database"}, "ground_state": {"method": "r²SCAN", "program": "dft", "energy_above_hull_meV_per_atom": 31}, "notes_on_the_results": {"notes": ["By their coarse meshes of k-points, the list's energies can be several meV off.", "Spins are parallel out to 8.10 Å, and opposed in all of the Mn–Mn pairs at 8.13 Å and in none at 9.35 Å. The spins form alternating (001) layers, 7.1 Å apart.", "This is the lowest state found from five collinear starts. The list's distances and energies, per Mn, are from rougher runs with fewer k-points, on the structure relaxed from parallel spins. With the two compared states relaxed and with the full k-points, this state lies 9.4 meV per Mn below parallel spins. The list leaves out further states, from +108 up."]}}